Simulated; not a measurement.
{"material": "amorphous SiO₂/largely crystalline HfO₂ with an oxide layer of 75% W and 25% Rb", "family": "dipole layers between amorphous silica and largely crystalline hafnia", "design": {"dopant": "W", "codopant": "Rb", "share": 25}, "added_cations_1e14_per_cm2": {"Rb": 1.81, "W": 5.44}, "method": "Learned potentials made this structure. NEP89 quenched the two films, and PET-MAD relaxed them, and then, with every mass set to 25 u, melted the middle of the stack at 5000 K, held it at 3200 K for 4.5 ps, cooled it to 1400 K in 9 ps and then to 100 K, and relaxed it. r²SCAN at 500 eV (PAW, Γ point, dipole correction) then relaxed it for up to 12 steps, towards 0.12 eV/Å. Atoms tagged 0 stayed where the potentials put them, and those tagged 2 moved as one body. The undoped stacks' and crystalline oxides' values were calculated beforehand in the DFT code, with the same PAW files. A threshold shift is the vacuum step of a blank, which is the same stack with a layer of HfO₂, less this stack's.", "check_against_measurements": "This method missed its check: for six elements, differences between mean shifts were 0.32 V off, where 0.25 was allowed and predicting no change gives 0.44. That supports a large change's direction, and not its size. The other quantities are unchecked. No measured shift was compared for Rb. No measured shift was compared for W.", "limits": "There is no silicon channel, gate metal or fixed charge, and the layer was put at the interface by hand. The potentials have no explicit long-range electrostatics. PET-MAD's energies favour large dipoles more than r²SCAN's do, so it probably exaggerates differences between layers. The slab's free faces can set its gap. The melt's height is fixed by an assumed volume for each oxide, which the added thickness mostly repeats.", "note": "This is one small glass. Its step scatters from glass to glass by 0.6 to 1.2 V, depending on the layer, so only the mean of many is a prediction. A state's shares are as the DFT code divides it among the atoms, and another division would give other shares.", "zero_of_the_shifts": "The blank only adds HfO₂ to HfO₂, which should shift nothing, yet its vacuum step lies 0.26 ± 0.05 V from that of the stack with no layer, for an unknown cause. So the zero of these shifts is unsure by about that much, and those from the blank were mostly more negative than the measured ones.", "threshold_shift_of_all_cells_V": {"mean": -0.943, "standard_error": 0.091, "cells": 125, "mean_from_the_stack_with_no_layer": -0.665}, "r2SCAN": {"vacuum_step_hafnia_less_silica_eV": -1.192, "slab_gap_eV": 2.954, "highest_filled_state_shares": {"O": 0.95, "Si": 0.05, "Hf": 0.0, "W": 0.0, "Rb": 0.0}, "lowest_empty_state_shares": {"O": 0.39, "Si": 0.01, "Hf": 0.06, "W": 0.53, "Rb": 0.0}, "threshold_shift_V": -0.368, "largest_force_left_eV_per_angstrom": 0.113, "dopants": {"Rb": {"effective_coordination_number": 5.56, "oxygen_bond_angstrom": 2.945, "share_of_its_oxygens_on_Si": 0.36, "share_of_its_oxygens_on_Hf": 0.18}, "W": {"effective_coordination_number": 4.4, "oxygen_bond_angstrom": 1.822, "share_of_its_oxygens_on_Si": 0.11, "share_of_its_oxygens_on_Hf": 0.68}}, "Si_O_Si_bridges": 47, "oxygens_on_one_Si": 3, "O_O_bonds": 0}, "structure_from_the_learned_potentials": {"cell_angstrom": [10.5, 10.5, 30.0], "elements": "O O Si O O O O Si Si O O Si O O O Si O O Si Si Si O O Si O O O Si O O Si Si O O O O O Si Si O O O Si Si O O Si O O Si O O O O O O O O O Si O Si Si O O O O Si Si O O Si O Hf O Hf O Hf Hf O O Hf Hf O O O O Hf O O O O O O O Hf O Hf O Hf O Hf O O Hf O O Hf O O O Hf O Hf O O O O O Hf O O O Hf O O O O Hf Hf O Hf Hf Hf O O O Hf O O O O O Hf O O O W O O O O W O O O Rb O W O O O O O O W Rb W O W O", "tags": "011101000101001110010010000011001100010010101110111010100001101011110111112211121121222211222112111112122111222222221111121112121221121222211222111111111111111111111111111", "positions_angstrom": [[2.293, 9.936, 7.003], [8.346, 10.279, 9.277], [4.724, 7.973, 13.276], [2.637, 5.924, 10.272], [10.026, 10.475, 7.208], [7.576, 7.674, 9.146], [7.614, 9.796, 5.9], [3.198, 8.731, 6.409], [0.568, 2.601, 8.476], [4.288, 0.811, 11.022], [9.346, 1.275, 5.112], [3.506, 9.964, 11.476], [1.461, 1.271, 8.484], [9.196, 4.045, 5.243], [7.004, 4.433, 9.536], [6.626, 6.144, 9.554], [1.083, 7.726, 19.437], [6.15, 9.936, 8.055], [1.002, 10.329, 7.903], [6.606, 2.917, 9.895], [3.392, 6.002, 7.285], [3.493, 7.612, 7.562], [8.827, 7.948, 11.692], [0.441, 7.893, 5.609], [5.853, 1.203, 6.094], [0.282, 7.858, 7.25], [1.754, 5.787, 7.352], [6.083, 5.442, 6.551], [5.068, 6.657, 9.925], [6.528, 9.118, 10.803], [0.398, 6.431, 8.061], [9.341, 2.633, 6.032], [7.084, 6.282, 11.174], [3.171, 3.287, 10.589], [2.081, 8.043, 5.337], [0.166, 2.857, 6.934], [4.703, 9.292, 5.927], [2.797, 4.455, 9.529], [6.062, 10.117, 6.439], [10.09, 9.16, 5.027], [3.77, 2.456, 13.065], [6.029, 2.026, 8.554], [3.768, 7.043, 10.708], [9.2, 10.286, 5.803], [0.827, 9.532, 9.31], [1.324, 3.906, 9.072], [0.72, 9.889, 10.878], [9.614, 5.577, 7.465], [9.956, 0.394, 11.179], [4.181, 2.374, 11.461], [9.768, 2.222, 9.338], [6.267, 6.156, 7.994], [3.984, 6.879, 12.318], [4.55, 5.86, 6.084], [1.991, 0.083, 11.605], [10.116, 6.56, 5.097], [7.469, 5.895, 5.777], [5.995, 3.833, 6.554], [8.076, 2.392, 7.012], [7.098, 9.218, 9.222], [4.113, 9.452, 12.899], [9.087, 5.544, 5.888], [8.917, 1.055, 10.065], [3.85, 4.76, 8.255], [0.717, 8.43, 11.569], [3.441, 8.653, 10.499], [5.593, 3.048, 11.173], [10.204, 7.24, 11.154], [6.465, 2.39, 7.037], [7.715, 1.95, 10.649], [0.02, 6.696, 9.643], [7.192, 7.836, 11.629], [6.246, 1.946, 21.077], [8.165, 6.095, 20.799], [4.694, 0.515, 22.963], [8.186, 1.777, 24.542], [4.365, 4.048, 19.507], [1.097, 6.112, 20.872], [9.817, 8.823, 19.653], [6.432, 2.928, 24.971], [8.534, 10.321, 19.244], [1.027, 1.042, 17.181], [9.932, 4.362, 23.44], [7.115, 0.81, 16.489], [4.693, 5.765, 22.958], [9.939, 0.486, 24.916], [1.182, 0.52, 22.959], [4.688, 7.024, 24.539], [8.416, 2.565, 20.163], [6.404, 5.57, 19.144], [9.941, 8.178, 24.969], [8.189, 8.493, 23.156], [4.69, 8.492, 23.151], [8.208, 7.638, 19.067], [3.998, 4.289, 15.426], [4.686, 1.777, 24.542], [6.395, 9.927, 21.254], [4.995, 6.031, 20.786], [9.806, 0.661, 16.236], [4.804, 0.576, 20.676], [4.191, 9.672, 16.139], [1.183, 1.778, 24.541], [0.118, 6.043, 12.206], [1.183, 3.244, 23.149], [1.185, 7.028, 24.536], [2.912, 9.769, 21.196], [1.64, 9.816, 16.025], [9.916, 3.649, 19.414], [6.442, 0.487, 24.914], [4.686, 3.239, 23.147], [2.935, 5.735, 24.901], [9.938, 9.614, 23.443], [8.181, 5.77, 22.959], [2.934, 4.358, 23.437], [8.183, 3.243, 23.151], [1.177, 5.768, 22.956], [5.478, 1.67, 18.826], [2.645, 4.478, 21.35], [6.518, 4.552, 21.315], [5.354, 0.307, 17.37], [9.798, 7.329, 21.101], [2.936, 8.175, 24.967], [0.975, 10.351, 18.961], [3.003, 8.414, 19.474], [10.004, 4.712, 21.327], [6.436, 5.735, 24.915], [6.303, 9.134, 17.942], [6.436, 8.177, 24.973], [6.512, 3.348, 19.542], [6.441, 9.61, 23.445], [8.194, 0.52, 22.96], [1.346, 0.636, 20.859], [7.958, 0.721, 20.888], [6.434, 4.362, 23.442], [4.727, 7.357, 19.086], [9.933, 2.929, 24.969], [2.936, 0.486, 24.91], [8.187, 7.025, 24.543], [2.935, 2.926, 24.967], [3.053, 6.963, 20.905], [10.026, 10.099, 21.288], [1.188, 8.494, 23.145], [9.932, 5.736, 24.911], [2.939, 9.61, 23.442], [4.079, 10.096, 18.947], [1.885, 2.137, 15.56], [4.584, 1.7, 15.806], [2.669, 3.39, 19.744], [8.47, 2.867, 15.124], [8.9, 5.225, 19.126], [3.156, 1.863, 20.815], [7.579, 3.117, 17.76], [3.479, 2.738, 14.91], [6.48, 7.183, 21.191], [4.216, 7.608, 14.756], [2.781, 7.708, 17.391], [10.469, 2.132, 13.352], [1.638, 7.354, 14.703], [6.523, 7.361, 18.296], [10.161, 2.537, 17.692], [0.838, 2.464, 20.399], [9.936, 5.562, 14.889], [1.357, 4.722, 19.257], [6.353, 7.913, 13.069], [6.63, 6.789, 16.693], [8.484, 1.984, 16.61], [6.855, 5.178, 14.494], [2.868, 8.498, 15.846], [1.765, 4.434, 13.922], [0.815, 5.902, 13.934], [2.395, 2.358, 18.248]]}, "structure_after_r2SCAN": {"cell_angstrom": [10.5, 10.5, 30.0], "elements": "O O Si O O O O Si Si O O Si O O O Si O O Si Si Si O O Si O O O Si O O Si Si O O O O O Si Si O O O Si Si O O Si O O Si O O O O O O O O O Si O Si Si O O O O Si Si O O Si O Hf O Hf O Hf Hf O O Hf Hf O O O O Hf O O O O O O O Hf O Hf O Hf O Hf O O Hf O O Hf O O O Hf O Hf O O O O O Hf O O O Hf O O O O Hf Hf O Hf Hf Hf O O O Hf O O O O O Hf O O O W O O O O W O O O Rb O W O O O O O O W Rb W O W O", "tags": "011101000101001110010010000011001100010010101110111010100001101011110111112211121121222211222112111112122111222222221111121112121221121222211222111111111111111111111111111", "positions_angstrom": [[2.293, 9.936, 7.003], [8.377, 10.279, 9.248], [4.847, 7.987, 13.221], [2.687, 5.893, 10.3], [10.026, 10.475, 7.208], [7.619, 7.676, 9.095], [7.614, 9.796, 5.9], [3.198, 8.731, 6.409], [0.568, 2.601, 8.476], [4.376, 0.787, 10.931], [9.346, 1.275, 5.112], [3.596, 9.945, 11.408], [1.461, 1.271, 8.484], [9.196, 4.045, 5.243], [7.102, 4.419, 9.501], [6.7, 6.119, 9.538], [1.438, 7.754, 19.293], [6.15, 9.936, 8.055], [1.002, 10.329, 7.903], [6.664, 2.914, 9.865], [3.392, 6.002, 7.285], [3.493, 7.612, 7.562], [8.91, 8.022, 11.63], [0.441, 7.893, 5.609], [5.853, 1.203, 6.094], [0.282, 7.858, 7.25], [1.754, 5.787, 7.352], [6.083, 5.442, 6.551], [5.147, 6.574, 9.984], [6.566, 9.112, 10.755], [0.398, 6.431, 8.061], [9.341, 2.633, 6.032], [7.239, 6.283, 11.126], [3.193, 3.226, 10.531], [2.081, 8.043, 5.337], [0.166, 2.857, 6.934], [4.703, 9.292, 5.927], [2.808, 4.437, 9.526], [6.062, 10.117, 6.439], [10.09, 9.16, 5.027], [3.879, 2.42, 12.978], [6.029, 2.026, 8.554], [3.835, 7.003, 10.716], [9.2, 10.286, 5.803], [0.864, 9.502, 9.289], [1.325, 3.905, 9.076], [0.783, 9.869, 10.854], [9.614, 5.577, 7.465], [10.015, 0.372, 11.147], [4.25, 2.346, 11.376], [9.772, 2.228, 9.341], [6.267, 6.156, 7.994], [4.047, 6.883, 12.328], [4.55, 5.86, 6.084], [2.077, 0.065, 11.544], [10.116, 6.56, 5.097], [7.469, 5.895, 5.777], [5.995, 3.833, 6.554], [8.076, 2.392, 7.012], [7.134, 9.217, 9.186], [4.2, 9.454, 12.842], [9.087, 5.544, 5.888], [8.948, 1.038, 10.063], [3.85, 4.76, 8.255], [0.81, 8.414, 11.554], [3.524, 8.613, 10.461], [5.632, 3.086, 11.114], [10.267, 7.242, 11.154], [6.465, 2.39, 7.037], [7.732, 1.921, 10.638], [0.064, 6.676, 9.647], [7.289, 7.851, 11.559], [6.605, 1.984, 20.895], [8.502, 6.119, 20.621], [5.053, 0.544, 22.767], [8.545, 1.806, 24.346], [4.704, 4.049, 19.288], [1.449, 6.142, 20.689], [10.159, 8.838, 19.46], [6.791, 2.957, 24.775], [8.888, 10.34, 19.042], [1.27, 1.045, 17.03], [10.291, 4.392, 23.244], [7.417, 0.806, 16.274], [5.052, 5.794, 22.762], [10.298, 0.516, 24.72], [1.541, 0.549, 22.763], [5.047, 7.054, 24.344], [8.765, 2.576, 19.941], [6.706, 5.587, 18.929], [10.3, 8.207, 24.773], [8.548, 8.522, 22.96], [5.05, 8.521, 22.955], [8.544, 7.651, 18.848], [4.202, 4.369, 15.242], [5.046, 1.806, 24.346], [6.759, 9.958, 21.051], [5.335, 6.05, 20.589], [10.093, 0.73, 15.983], [5.172, 0.609, 20.499], [4.291, 9.841, 16.007], [1.542, 1.807, 24.345], [0.117, 6.059, 12.235], [1.542, 3.273, 22.954], [1.544, 7.057, 24.34], [3.265, 9.802, 21.018], [1.747, 9.804, 15.871], [10.274, 3.673, 19.228], [6.801, 0.516, 24.718], [5.045, 3.268, 22.952], [3.294, 5.764, 24.706], [10.298, 9.644, 23.247], [8.54, 5.8, 22.763], [3.293, 4.387, 23.241], [8.542, 3.272, 22.956], [1.536, 5.797, 22.76], [5.871, 1.647, 18.645], [3.006, 4.5, 21.148], [6.876, 4.583, 21.105], [5.655, 0.307, 17.186], [10.131, 7.353, 20.908], [3.295, 8.204, 24.772], [1.295, 10.371, 18.789], [3.367, 8.435, 19.322], [10.365, 4.745, 21.124], [6.796, 5.764, 24.719], [6.595, 9.096, 17.644], [6.795, 8.206, 24.777], [6.876, 3.366, 19.337], [6.8, 9.639, 23.249], [8.553, 0.549, 22.765], [1.694, 0.661, 20.68], [8.319, 0.743, 20.689], [6.794, 4.391, 23.246], [5.069, 7.373, 18.89], [10.292, 2.958, 24.773], [3.295, 0.515, 24.714], [8.546, 7.054, 24.348], [3.294, 2.956, 24.771], [3.406, 6.988, 20.743], [10.369, 10.118, 21.095], [1.547, 8.524, 22.95], [10.291, 5.765, 24.716], [3.298, 9.64, 23.246], [4.432, 10.116, 18.785], [2.199, 2.134, 15.48], [4.974, 1.823, 15.674], [3.021, 3.405, 19.552], [8.718, 2.879, 14.87], [9.167, 5.191, 18.957], [3.509, 1.887, 20.616], [7.858, 3.149, 17.518], [3.765, 2.767, 14.821], [6.815, 7.205, 20.985], [4.45, 7.672, 14.737], [3.039, 7.772, 17.275], [10.836, 2.027, 13.282], [1.855, 7.365, 14.601], [6.871, 7.342, 18.068], [10.422, 2.545, 17.505], [1.174, 2.481, 20.237], [10.143, 5.612, 14.985], [1.706, 4.747, 19.063], [6.461, 7.914, 12.994], [7.038, 6.727, 16.484], [8.752, 2.013, 16.371], [7.144, 5.159, 14.262], [3.052, 8.562, 15.733], [1.877, 4.464, 13.852], [0.941, 5.931, 13.917], [2.699, 2.374, 18.074]]}, "run_times": ["melt and quench of 2 cells with the learned potential PET-MAD, 64 runs (171 atoms): 2,789 to 5,677 s each on 4 vCPUs (AMD EPYC, Intel Xeon).", "r²SCAN relaxation, 128 runs (171 atoms): 146 to 1,477 s each on 16 vCPUs (AMD EPYC, Intel Xeon).", "HSE06 single point, 4 runs (171 atoms): 483 to 1,180 s each on 16 vCPUs (AMD EPYC, Intel Xeon)."]}